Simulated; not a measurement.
{"formula": "Tl2MoO4", "space_group": "C2", "property": "spin–orbit splittings at the band edges", "method": {"name": "r²SCAN with spin–orbit coupling", "program": "dft", "known_error": "In our tests on 11 semiconductors with no atom heavier than tellurium, r²SCAN's split-off energies were typically 5% under the measured ones (in Carrier and Wei, arXiv:cond-mat/0403409), while its gaps are usually too narrow, and its spin splittings have had only one test against measurement (Sakano et al., arXiv:1205.3005)."}, "notes": ["The bands, and so the gap, were made self-consistent with spin–orbit coupling, with no atom moved.", "Coordinates of k are in the reciprocal axes of the conventional cell.", "The remaining notes are on the crystal's structure and ground state.", "In a wide-gap oxide of Ti, V, Nb, Ta, Mo or W, the gap in r²SCAN is typically 0 to 15% below the measured edge of absorption, by our tests.", "With spin–orbit coupling a gap in r²SCAN is usually too narrow, so it needn't be nearer the real one than the gap without."], "structure": {"cell": {"a": 10.454, "b": 6.498, "c": 8.046, "beta": 91.41}, "sites": [["Tl", "2a", 0, 0, 0], ["Tl", "2b", 0, 0.0422, 0.5], ["Tl", "4c", 0.164, 0.4974, 0.8183], ["Mo", "4c", 0.1609, 0.5194, 0.3075], ["O", "4c", 0.0506, 0.726, 0.3024], ["O", "4c", 0.0841, 0.3152, 0.1973], ["O", "4c", 0.1981, 0.437, 0.5125], ["O", "4c", 0.1973, 0.0928, 0.7943]], "relaxed_in": "r²SCAN", "starting_structure": "a measured one from the Crystallography Open Database"}, "values": {"r²SCAN_gap_without_the_coupling_eV": 3.51, "r²SCAN_gap_with_the_coupling_eV": 3.33, "valence_top_at": "Γ", "conduction_bottom_at": "near k = (0.58, 0.25, −0.38)", "valence_spin_splitting_meV": 0, "valence_spin_splitting_coefficient_α_eV_Å": "under 0.05", "conduction_spin_splitting_meV": 100}, "ground_state": {"method": "r²SCAN", "program": "dft", "energy_above_hull_meV_per_atom": 0, "magnetic_order": "none"}, "notes_on_the_results": {"notes": ["Without the coupling, neither edge is a threefold level that lies clear of the other bands, so no split-off energy is given.", "Spins at the valence edge: the band's two branches lie within 1 meV of each other. Near Γ they have no splitting that is linear in k, or one with a coefficient under 0.05 eV Å. The fit gives about 0.044, which is too small to be resolved here.", "Spins at the conduction edge: the band's two branches lie 100 meV apart. The edge is a valley away from the k-points at which time reversal makes them meet, so it has no linear coefficient. Of such points the band comes nearest to the edge at the zone-boundary point k = (0.5, 0.5, −0.5), 99 meV higher, near which its branches part by 2αk, with α of 0.38 eV Å roughly along [3 −1 2], 0.27 roughly along [1 1 −3], and next to nothing at right angles to both."]}, "run_times": {"this_property": ["r²SCAN+SOC single point with band energies (14 atoms, 36 k-points, with a search for the band edges over many further k-points): 45 s on 16 vCPUs (AMD EPYC)."]}}